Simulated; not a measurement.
{"formula": "ScHf2Pd4Si4", "space_group": "Immm", "property": "plasma frequency and Fermi velocity", "method": {"name": "r²SCAN", "program": "The DFT code and BoltzTraP2 26.3.1", "known_error": "In our tests on 28 metals, its plasma frequencies missed the measured ones by 13% in the median and were mostly too high, most of all in the magnets Fe and FeSn, at 1.7 and 2.6 times the measured."}, "notes": ["BoltzTraP2 interpolated the bands from 1483 irreducible k-points. The sums over the Fermi surface are at 300 K, without spin–orbit coupling. The plasma frequency is Drude's, unscreened. All electrons are taken to have one mean free path λ, which isn't calculated. Correlations that make electrons heavier are left out."], "values": {"plasma_frequency_eV": 2.52, "rms_fermi_velocity_1e5_m_per_s": 2.9, "resistivity_times_mean_free_path_1e-16_ohm_m2": 27.2, "lowest_plasma_frequency_eV": 1.98, "highest_plasma_frequency_eV": 3.14, "resistivity_times_mean_free_path_along_best_axis_1e-16_ohm_m2": 20.2, "resistivity_times_mean_free_path_along_worst_axis_1e-16_ohm_m2": 36.5}, "structure": {"cell": {"a": 3.946, "b": 6.855, "c": 13.066}, "sites": [["Sc", "2a", 0, 0, 0], ["Hf", "4j", 0.5, 0, 0.3784], ["Pd", "8l", 0, 0.2971, 0.3272], ["Si", "4h", 0, 0.1798, 0.5], ["Si", "4i", 0, 0, 0.2174]], "relaxed_in": "r²SCAN", "starting_structure": "a calculated one from the Open Quantum Materials Database"}, "ground_state": {"method": "r²SCAN", "program": "dft", "energy_above_hull_meV_per_atom": 23, "magnetic_order": "none"}, "notes_on_the_results": {"notes": ["The plasma frequency is 3.14 eV along a, 2.31 along b and 1.98 along c, with a root mean square of 2.52. On their own k-mesh, these sums have 0.47 states per eV and atom at the Fermi level.", "The resistivity times λ is 20.2 × 10⁻¹⁶ Ω m² along a, 29.9 along b and 36.5 along c, with a harmonic mean of 27.2."]}, "run_times": {"this_property": ["r²SCAN single point with band energies, 8 runs (11 atoms, 240 k-points): from 10 s (bands at 77 k-points) to 25 s (bands at 741 k-points) on 16 vCPUs (AMD EPYC), summing to 2.4 min.", "BoltzTraP2, band interpolation and Boltzmann transport, 4 runs (11 atoms): from 4 s (4 bands, 77 irreducible k-points) to 11 s (5 bands, 1,483 irreducible k-points) on 4 vCPUs (AMD EPYC), summing to 23 s.", "Together these used 40 vCPU-minutes."]}}